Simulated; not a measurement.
{"formula": "HfNbSi2", "space_group": "Pmc2_1", "property": "Bader charges", "method": {"name": "r²SCAN, with Bader's analysis of the density", "program": "our DFT code", "known_error": "In our tests on over 100 crystals, our DFT code's and VASP's mean charges of an element differed by 0.01 e in the median, and by about 0.3 e at most, in perchlorates, where our DFT code's match a calculation with all the electrons."}, "notes": ["Sites are numbered by element in the order of the structure's list, and are given only where an element's atoms differ by 0.05 e or more.", "A Bader charge is not an oxidation state: in a salt it's usually smaller, and in an alloy it also counts how the atoms share the space.", "Our own script averages the atoms' charges, and gives any maximum of the density on a bond between two like atoms of a non-metal or metalloid to those atoms.", "Electrons between the atoms, as in an electride, count as an atom's unless the density has a maximum there.", "The values leave out spin–orbit coupling."], "values": {"mean_charges_e": {"Hf": 1.42, "Nb": 0.86, "Si": -1.14}, "charges_of_unlike_sites_e": {"Si1": -1.07, "Si2": -1.21}, "mean_basin_volumes_Å3": {"Hf": 13.8, "Nb": 15.6, "Si": 17.5}}, "structure": {"cell": {"a": 3.753, "b": 5.127, "c": 6.696}, "sites": [["Hf", "2a", 0, 0.1219, 0], ["Nb", "2b", 0.5, 0.3708, 0.351], ["Si", "2a", 0, 0.3895, 0.6318], ["Si", "2b", 0.5, 0.1167, 0.7188]], "relaxed_in": "r²SCAN", "starting_structure": "a calculated one from the Alexandria database"}, "ground_state": {"method": "r²SCAN", "program": "our DFT code", "energy_above_hull_meV_per_atom": 80, "magnetic_order": "none"}, "run_times": {"this_property": ["Our DFT code, r²SCAN single point with Bader charges (8 atoms, 672 k-points): 52 s on 4 vCPUs (Intel Xeon)."]}}